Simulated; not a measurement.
{"formula": "MnTiTe4", "space_group": "P2/m", "property": "orbital make-up of the electronic states", "method": {"name": "r²SCAN+rVV10, with Löwdin's projections of the states", "program": "our DFT code", "known_error": "In our tests on 61 crystals, our DFT code and VASP agreed within 0.05 eV on a centre and 1 point on a share nine times in ten, but another choice of orbitals often changes a share by 10 to 60% of itself, and typically moves a centre by 0.1 eV, or by 0.3 for an early metal's d and 0.7 for a metal's p."}, "notes": ["Our DFT code projects the states on free atoms' orbitals, made orthogonal by Löwdin's method, and our own script averages over energy, so counts and shares are approximate.", "A shell's centre is the mean energy of the middle 80% of its filled states, over all its element's atoms, and its marks are the means around their 10% and 90% points. Its count includes its share of the bonds, so a formally empty shell has one too.", "Energies are from the Fermi level, and states are counted down to −12 eV, or −17 for Ti 3d, Te 5s and Te 5p. A shell may have gaps between its marks, so its centre is a mean and needn't be a level. Weight in a distant band can pull a mark far out, and the centre too.", "Densities of states are of both spins, and are converged to about 5%, except beside narrow peaks and in dips. Those at the Fermi level are averaged over about 0.1 eV, so beside a steep edge they take in its tail.", "The rest of the states lies in shells that aren't named, such as most elements' outer s, or in no orbital, as between the atoms. Most metals' empty p shells aren't projected on, so their neighbours' counts and shares take in part of that weight.", "These states are calculated without spin–orbit coupling, which would split Te 5p.", "The remaining notes are on the crystal's structure and ground state.", "r²SCAN+rVV10 can give a metal moments that are too large, or that the real one lacks, and can choose the wrong order."], "caution": "The crystal's structure or ground state is in some doubt; see the notes after the results.", "values": {"filled_shells": {"Mn 3d": {"electrons_per_atom": 5.5, "centre_eV": -3.33, "lower_mark_eV": -4.5, "upper_mark_eV": -1.7}, "Ti 3d": {"electrons_per_atom": 2.8, "centre_eV": -2.29, "lower_mark_eV": -5.8, "upper_mark_eV": -0.7}, "Te 5s": {"electrons_per_atom": 1.9, "centre_eV": -11.12, "lower_mark_eV": -12.0, "upper_mark_eV": -8.2}, "Te 5p": {"electrons_per_atom": 4.4, "centre_eV": -2.7, "lower_mark_eV": -4.6, "upper_mark_eV": -0.9}}, "states_at_the_fermi_level_per_eV_per_atom": 0.43, "mean_states_per_eV_per_atom_in_ranges_from_the_fermi_level": {"−1.5 to 0 eV": 0.55, "−0.3 to 0 eV": 0.4, "0 to 0.3 eV": 0.39, "0 to 1.5 eV": 0.83}, "shares_at_the_fermi_level_percent": {"Te 5p": 57, "Ti 3d": 27, "Mn 3d": 12, "Te 5s": 1, "the rest": 3}, "states_at_the_fermi_level_per_eV_per_atom_of_its_element": {"Mn 3d": 0.3, "Ti 3d": 0.69, "Te 5s": 0.006, "Te 5p": 0.36}}, "structure": {"cell": {"a": 6.547, "b": 3.799, "c": 7.017, "beta": 107.89}, "sites": [["Mn", "1a", 0, 0, 0], ["Ti", "1e", 0.5, 0.5, 0], ["Te", "2m", 0.2482, 0, 0.7499], ["Te", "2n", 0.2445, 0.5, 0.246]], "relaxed_in": "r²SCAN+rVV10", "starting_structure": "a calculated one from the Alexandria database"}, "ground_state": {"method": "r²SCAN+rVV10", "program": "our DFT code", "energy_above_hull_meV_per_atom": 32, "magnetic_order": "ferromagnetic"}, "notes_on_the_results": {"notes": ["Within 1.5 eV of the Fermi level the density of states, per eV and atom and averaged over about 0.1 eV, is highest (1.55) at +1.40 eV. Within 1.5 eV of the Fermi level it is lowest (0.34) at +0.25 eV.", "The remaining notes are on the crystal's structure and ground state.", "Another structure of this formula, one built by analogy with a form of TiTaTe₄, in space group P-3m1, lies 19 meV per atom below the crystal."]}, "run_times": {"this_property": ["Our DFT code, r²SCAN+rVV10 single point with density of states (6 atoms, 324 k-points, 1,870-point k-mesh for the density of states, spin-polarised): 64 s on 16 vCPUs (Intel Xeon)."]}}